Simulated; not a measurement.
{"series": "Loss of SiMe3 from Bi(SiMe3)Z2 as a radical, in the gas", "what_changes": "the ligand Z, which stays", "about": "These values are gathered from the members' own records, and the series may have further members that aren't given here. A pair of members is compared in the methods that have both. The methods disagree on it if two put it in opposite orders, each by more than any stated margin, and it's otherwise too close to tell if one is within that margin. Signs are counted likewise. A percentage is null where the mean size is within the margin. Agreement between methods doesn't show that they're right.", "quantities": [{"quantity": "the reaction's enthalpy at 298 K, in kJ/mol", "methods_and_checks": ["Single points, in Gaussian bases, on PBE0-D3(BJ) structures, with shared vibrational and spin–orbit terms. CCSD(T) is in a triple-zeta basis, with MP2's correction to quadruple zeta. A member may never have been made. The check that follows covers only the members that are marked as within it. On 36 measured main-group bond enthalpies (nearly all to H, halogens or alkyls, and none of them to Ga or In), ωB97M-V is off by a mean of 10 kJ/mol (3.1%), and passes the marks that were set beforehand."], "members": [{"member": "BiH2(SiMe3) (Z = H)", "ωB97M-V": 231.7, "PBE0-D3(BJ)": 225.9, "r²SCAN-D4": 212.2, "ωB97M(2)": 234.3, "CCSD(T)": 230.3}, {"member": "BiMe2(SiMe3) (Z = Me)", "ωB97M-V": 228.7, "PBE0-D3(BJ)": 222.6, "r²SCAN-D4": 208.1, "ωB97M(2)": 231.7, "CCSD(T)": 228.7}, {"member": "Bi(SiMe3)3 (Z = SiMe3, trimethylsilyl)", "ωB97M-V": 241.2, "PBE0-D3(BJ)": 234.3, "r²SCAN-D4": 216.8, "ωB97M(2)": 243.9, "CCSD(T)": 240.2}, {"member": "Bi(SiMe3)Cl2 (Z = Cl)", "ωB97M-V": 229.5, "PBE0-D3(BJ)": 223.1, "r²SCAN-D4": 208.5, "ωB97M(2)": 231.6, "CCSD(T)": 228.4}], "agreement": {"margin": 4.0, "all methods": {"on_each_member's_sign": {"agree": 4, "disagree": 0}, "on_each_pair's_order": {"agree": 3, "disagree": 0, "too_close_to_tell": 3}}, "PBE0-D3(BJ) against ωB97M-V": {"on_each_member's_sign": {"agree": 4, "disagree": 0}, "on_each_pair's_order": {"agree": 3, "disagree": 0, "too_close_to_tell": 3}, "mean_difference": -6.3, "mean_absolute_difference_as_percent_of_the_mean_size": 2.7, "mean_absolute_difference_in_changes_between_members_as_percent_of_their_mean_size": 9.1}, "r²SCAN-D4 against ωB97M-V": {"on_each_member's_sign": {"agree": 4, "disagree": 0}, "on_each_pair's_order": {"agree": 3, "disagree": 0, "too_close_to_tell": 3}, "mean_difference": -21.4, "mean_absolute_difference_as_percent_of_the_mean_size": 9.2, "mean_absolute_difference_in_changes_between_members_as_percent_of_their_mean_size": 38.0}, "ωB97M(2) against ωB97M-V": {"on_each_member's_sign": {"agree": 4, "disagree": 0}, "on_each_pair's_order": {"agree": 3, "disagree": 0, "too_close_to_tell": 3}, "mean_difference": 2.6, "mean_absolute_difference_as_percent_of_the_mean_size": 1.1, "mean_absolute_difference_in_changes_between_members_as_percent_of_their_mean_size": 7.1}, "CCSD(T) against ωB97M-V": {"on_each_member's_sign": {"agree": 4, "disagree": 0}, "on_each_pair's_order": {"agree": 3, "disagree": 0, "too_close_to_tell": 3}, "mean_difference": -0.875, "mean_absolute_difference_as_percent_of_the_mean_size": 0.4, "mean_absolute_difference_in_changes_between_members_as_percent_of_their_mean_size": 10.8}}}, {"quantity": "the length of the bond that breaks, in Å", "methods_and_checks": ["Relaxed in PBE0-D3(BJ), in the DFT code. On 33 measured gas-phase bond lengths, PBE0-D3(BJ) is off by a mean of 0.009 Å (0.5%), and passes the marks that were set beforehand."], "members": [{"member": "BiH2(SiMe3) (Z = H)", "PBE0-D3(BJ)": 2.669}, {"member": "BiMe2(SiMe3) (Z = Me)", "PBE0-D3(BJ)": 2.665}, {"member": "Bi(SiMe3)3 (Z = SiMe3, trimethylsilyl)", "PBE0-D3(BJ)": 2.651}, {"member": "Bi(SiMe3)Cl2 (Z = Cl)", "PBE0-D3(BJ)": 2.694}]}]}